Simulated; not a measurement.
{"step": "Ge–H + H′₂ → Ge–H′ + HH′", "site": "a dangling bond on Ge, backed by two Si and one Ge", "place": "0.9 Å into the Si₀.₂₅Ge₀.₇₅ from interface 1, relaxed Si₀.₂₅Ge₀.₇₅(001) under SiO₂", "stack": "SiO₂ on relaxed Si₀.₂₅Ge₀.₇₅(001)", "series": ["a molecule that takes the H off one passivated site (at H106, a dangling bond on Ge, backed by two Si and one Ge) in a stack of SiO₂ on relaxed Si₀.₂₅Ge₀.₇₅(001), by the molecule", "the step X–H + H′₂ → X–H′ + HH′ (X is the site's own atom), at the dangling bonds in a stack of SiO₂ on relaxed Si₀.₂₅Ge₀.₇₅(001)", "X–H + H′₂ → X–H′ + HH′ (X is the site's own atom), at the dangling bond that H106 leaves in a stack of SiO₂ on relaxed Si₀.₇₅Ge₀.₂₅(001), and in stacks of the same bonding, by the channel's share of Ge"], "model": "The clean cell has 212 atoms and is 11.2 × 11.2 Å in the plane. It repeats 18 Å of Si₀.₂₅Ge₀.₇₅ and 12 Å of amorphous SiO₂, with no vacuum. In the plane the Si₀.₂₅Ge₀.₇₅ has r²SCAN's lattice constant (a = 5.611 Å). The alloy is ordered, but its atoms that bond to the film's anions are all Si, and those that bear H are Ge. Its band edges are those of a 16-atom cell of another order, which in r²SCAN lay within 0.06 eV (about 10% of the gap) of the mean of six random 64-atom ones. The film is one small, fully bonded network of about 2.2 g/cm³, which stands in for the glass. The channel's atoms with one, two and three bonds to O number 5, 2 and 1 at interface 1, and 4, 3 and 2 at interface 2. The cell has the bonds of a model of SiO₂ on relaxed Si₀.₅Ge₀.₅(001). That is one of 48 networks that were annealed by switching bonds under a model of springs, with four H atoms on chosen sorts of site. The learned potential PET-MAD relaxed the lowest, and r²SCAN chose among eight for a low energy, a clean gap, a small field in the channel and a usual density. The cell was aged until 47 anneals and pushes with PET-MAD proposed nothing that r²SCAN put 0.01 eV lower. r²SCAN then relaxed its atoms and its period. A real interface has many local structures, and this is only one. The alloy's order has two planes of pure Ge and two of half Ge in turn, which a trend with depth will follow.", "method": "Plane-wave PAW DFT in our DFT code, with waves that fade out about a cutoff of 510 eV and end at 561, the one k-point (¼, ¼, ¼) and 0.01 eV of Gaussian smearing. A model of springs sketched routes for this step, with its possible partners and the sides from which they meet. A learned potential followed those, and proposed 2 routes. The meta-GGA r²SCAN took a single point at each one's top, and relaxed the ends of each, with all atoms free in a fixed lattice. It ran a climbing-image nudged elastic band of five inner images on 1 of them. The screened hybrid HSE06 then relaxed that route's ends and band again. The values in the double range-separated hybrid HISS are single points on HSE06's structures. The values in r²SCAN+rVV10 and the GGA RPBE are single points on r²SCAN's structures. The periodic images of each stage's fitted dipole are removed by this study's own model of layered dielectrics. Every functional's start, top and end were solved with a search for lower electronic states. This is one step at one site of one model, and another mechanism can be lower. The energies have no vibrations, tunnelling or temperature.", "known_errors": "Against 10 measured activation energies of H₂'s reaction with dangling bonds and of the H's loss, with zero-point terms, HSE06 was 0.35 eV off on average (16% of their size). That missed our marks, but beat predicting no change between like cases. The others' mean misses were: HISS 0.36 eV (17%), r²SCAN 0.39 eV (18%). At the Si and Ge of a channel, its barriers counted from H₂ in the gas were on average 0.33 eV too low (21%), and its energies to free an H atom 0.48 eV too high (18%). Some of the measured barriers count from H₂ dissolved in the oxide, which could move that first error by 0.1 eV (6%) either way. Those are all in Si, SiGe, SiC or SiO₂, and no other material's, passivant's or step's energy was checked. In 162 cases drawn at random, a wider search from another seed found a top over 0.1 eV lower in r²SCAN for 11, by up to 1.05 eV (65% of its barrier). In 124 cases, VASP's r²SCAN barrier on the same structures differed by 0.01 eV on average (0.9%).", "notes": ["In r²SCAN another route's end, with the products placed otherwise, lies 0.21 eV under this one's, so the barrier from there is that much higher."], "conventions": "The reaction energy is the end's less the start's. Each is this route's own local minimum, with the reactants or the products side by side, and their lowest form can lie well under it. Atoms keep their numbers in the clean stack, but for added ones and the site's own H, which follow those, and z runs across the layers. Each near atom is given in one periodic image, so a bond may cross the cell's edge. An IAO charge is an atom's charge in our DFT code's intrinsic atomic orbitals.", "bonds_in_HSE06": {"broken": ["Ge102–H213", "H214–H215"], "formed": ["Ge102–H214", "H213–H215"]}, "barrier_eV": {"HSE06": 3.02, "HISS": 3.24, "r²SCAN": 3.0, "r²SCAN+rVV10": 2.98, "RPBE": 2.95}, "reverse_barrier_eV": {"HSE06": 2.32, "HISS": 2.54, "r²SCAN": 2.27, "r²SCAN+rVV10": 2.26, "RPBE": 2.12}, "reaction_energy_eV": {"HSE06": 0.7, "HISS": 0.69, "r²SCAN": 0.72, "r²SCAN+rVV10": 0.72, "RPBE": 0.83}, "eV over the neutral passivated site alone and H₂ in the gas": {"start": {"HSE06": 0.05, "HISS": 0.03, "r²SCAN": -0.01, "r²SCAN+rVV10": -0.1, "RPBE": 0.19}, "top": {"HSE06": 3.07, "HISS": 3.26, "r²SCAN": 2.99, "r²SCAN+rVV10": 2.88, "RPBE": 3.14}, "end": {"HSE06": 0.75, "HISS": 0.72, "r²SCAN": 0.71, "r²SCAN+rVV10": 0.62, "RPBE": 1.02}}, "agreement_of_the_functionals": {"spread_of_the_barrier": "0.29 eV, or 10% of HSE06's barrier", "all_give_the_reaction_energy_one_sign": true}, "paths": {"HSE06": {"distance_along_it_angstrom": [0.0, 0.38, 1.98, 3.76, 5.28, 6.71, 8.36], "uncorrected_energy_eV": [0.0, 0.02, 0.14, 0.58, 3.02, 0.9, 0.7], "lengths_angstrom": {"Ge102–H213": [1.54, 1.54, 1.54, 1.54, 1.97, 2.97, 2.96], "Ge102–H214": [4.31, 4.07, 3.3, 2.89, 1.81, 1.54, 1.53], "H213–H215": [2.99, 3.11, 2.25, 1.82, 1.09, 0.75, 0.74], "H214–H215": [0.74, 0.74, 0.74, 0.74, 1.05, 1.63, 1.84]}}, "r²SCAN": {"distance_along_it_angstrom": [0.0, 1.22, 2.58, 3.82, 5.13, 6.62, 8.13], "uncorrected_energy_eV": [0.0, 0.07, 0.33, 0.67, 3.0, 0.9, 0.72], "lengths_angstrom": {"Ge102–H213": [1.54, 1.54, 1.53, 1.54, 1.93, 2.95, 2.97], "Ge102–H214": [4.33, 3.52, 3.04, 2.75, 1.8, 1.53, 1.53], "H213–H215": [2.98, 2.55, 2.07, 1.87, 1.06, 0.75, 0.74], "H214–H215": [0.74, 0.74, 0.74, 0.74, 1.08, 1.67, 1.84]}}}, "hydrogen's_vibrations_in_r²SCAN": {"moving_atoms_with_all_others_held": ["H213", "H214", "H215"], "harmonic_modes_per_cm": {"start": [118, 216, 239, 322, 352, 580, 634, 2046, 4408], "top": ["1887i", 307, 418, 499, 844, 1193, 1311, 1707, 1843], "end": [92, 311, 494, 565, 597, 620, 795, 2062, 4357]}, "zero_point_energy_to_add_eV": {"barrier": {"H": -0.049, "D": -0.035}, "reverse_barrier": {"H": -0.11, "D": -0.078}, "reaction_energy": {"H": 0.061, "D": 0.043}}}, "rates": {"about": "Estimates as (kT/h) exp(−barrier/kT), with any zero-point term above, and with no entropy or tunnelling. They are for atoms that already lie as at that end, so the supply of a reactant isn't in them. A barrier under 0.15 eV has none, nor has a path with no top between its ends, or an end that is held or that lies over a dip. The isotope ratio is from the harmonic partition functions of the modes above. An error of 0.1 eV is a factor of 18 at 125 °C, and of 6 at 400 °C.", "forward at 125 °C": {"log10_per_second": {"HSE06": -24.7, "HISS": -27.5, "r²SCAN": -24.4, "r²SCAN+rVV10": -24.2, "RPBE": -23.8}, "spread_in_decades": 3.7, "rate_over_that_with_D_for_every_moving_H": 3.1}, "forward at 400 °C": {"log10_per_second": {"HSE06": -9.1, "HISS": -10.7, "r²SCAN": -8.9, "r²SCAN+rVV10": -8.8, "RPBE": -8.6}, "spread_in_decades": 2.1, "rate_over_that_with_D_for_every_moving_H": 2.5}, "reverse at 125 °C": {"log10_per_second": {"HSE06": -15.1, "HISS": -17.8, "r²SCAN": -14.4, "r²SCAN+rVV10": -14.3, "RPBE": -12.5}, "spread_in_decades": 5.3, "rate_over_that_with_D_for_every_moving_H": 3.9}, "reverse at 400 °C": {"log10_per_second": {"HSE06": -3.4, "HISS": -5.0, "r²SCAN": -3.0, "r²SCAN+rVV10": -2.9, "RPBE": -1.9}, "spread_in_decades": 3.1, "rate_over_that_with_D_for_every_moving_H": 2.7}}, "electrons_in_HSE06": {"gap of Si₀.₂₅Ge₀.₇₅, eV": 0.83, "start": {"iao_charges": {"H213": -0.05, "H214": 0.01, "H215": -0.01, "Ge102": -0.05}}, "top": {"iao_charges": {"H213": -0.21, "H214": -0.13, "H215": 0.14, "Ge102": 0.19}}, "end": {"iao_charges": {"H213": -0.01, "H214": -0.06, "H215": 0.03, "Ge102": -0.06}}}, "ends_in_HSE06": {"start": [{"atom": "H213", "bonds_angstrom": {"Ge102": 1.538}}, {"atom": "H214", "bonds_angstrom": {"H215": 0.744}}, {"atom": "H215", "bonds_angstrom": {"H214": 0.744}}, {"atom": "Ge102", "bonds_angstrom": {"H213": 1.538, "Si105": 2.398, "Si94": 2.416, "Ge91": 2.492}, "bond_angles_degrees": [104.9, 105.4, 105.7, 108.1, 115.1, 116.9]}], "end": [{"atom": "H213", "bonds_angstrom": {"H215": 0.745}}, {"atom": "H214", "bonds_angstrom": {"Ge102": 1.534}}, {"atom": "H215", "bonds_angstrom": {"H213": 0.745}}, {"atom": "Ge102", "bonds_angstrom": {"H214": 1.534, "Si105": 2.387, "Si94": 2.396, "Ge91": 2.511}, "bond_angles_degrees": [101.1, 105.6, 108.3, 109.5, 110.9, 121.1]}]}, "near_atoms_in_HSE06_angstrom": {"start": {"H215": [-0.04, 0.32, 2.89], "H214": [-0.12, 0.6, 3.58], "H213": [-0.01, 0.3, -0.1], "Ge102": [-1.03, 1.35, -0.57], "O195": [2.14, -2.03, 0.72], "O158": [1.21, 2.39, 1.54], "O155": [2.58, 0.21, 1.75], "Si97": [2.32, -1.99, -0.94], "Si94": [-2.51, 0.16, -2.07], "O212": [-2.53, -1.94, 0.24], "O178": [-0.99, -2.25, 2.42], "Ge89": [0.37, -2.72, -2.12], "Ge91": [0.3, 2.97, -1.92], "Si105": [-2.06, 2.64, 1.17], "Si133": [2.69, 1.79, 1.68], "Si90": [3.16, 0.02, -2.02], "Si117": [3.21, -1.26, 1.65], "Ge81": [1.72, 1.49, -3.33], "O189": [3.62, 2.25, 0.43], "O150": [-2.8, 1.97, 2.45], "O209": [-0.99, 3.73, 1.73], "O143": [-3.18, 3.42, 0.31], "Si127": [-0.39, -2.61, 3.89], "Si98": [4.56, 1.44, -0.69], "O198": [1.22, -2.6, 4.13], "O205": [-1.06, -1.65, 4.99], "O174": [0.08, 2.61, 5.34], "O204": [-1.06, 0.58, 6.32], "Si130": [-0.81, 2.12, 6.6]}, "top, those over 0.1 Å from the start": {"H215": [0.0, 0.0, 0.0], "H214": [-0.86, -0.12, 0.58], "H213": [0.66, 0.38, -0.78]}, "end, those over 0.1 Å from the start": {"H215": [1.46, 0.69, -0.2], "H214": [-0.31, 0.21, -0.03], "H213": [1.78, 1.28, -0.53], "Ge102": [-1.17, 1.35, -0.59], "O158": [1.21, 2.36, 1.66], "O155": [2.62, 0.19, 1.93], "Si133": [2.7, 1.77, 1.78], "O189": [3.65, 2.19, 0.53], "O143": [-3.23, 3.48, 0.39]}}, "run_times": ["r²SCAN relaxation in our DFT code (212 atoms): 55 s on 16 vCPUs (AMD EPYC).", "r²SCAN single point with a search for lower states in our DFT code, 4 runs (212 to 214 atoms): 140 to 217 s each on 16 vCPUs (AMD EPYC).", "sketches of the reaction's routes from a model of springs: 6 s on 2 vCPUs (AMD EPYC).", "searches for saddles and their ends with a learned potential, and not DFT (214 atoms): 18 s on one shared H100.", "r²SCAN single point in our DFT code, 2 runs (214 atoms): 93 to 95 s each on 16 vCPUs (AMD EPYC, Intel Xeon).", "r²SCAN relaxation of a reaction's end in our DFT code, 4 runs (214 atoms): 100 to 305 s each on 16 vCPUs (AMD EPYC, Intel Xeon).", "r²SCAN elastic band in our DFT code (214 atoms): 1,664 s on 16 vCPUs (Intel Xeon).", "HSE06 relaxation in our DFT code (212 atoms): 328 s on 16 vCPUs (AMD EPYC).", "HSE06 single point with a search for lower states in our DFT code (212 atoms): 38 s on one H200.", "HSE06 relaxation of a reaction's end in our DFT code, 2 runs (214 atoms): 311 to 612 s each on 16 vCPUs (AMD EPYC, AMD EPYC 9755).", "HSE06 elastic band in our DFT code (214 atoms): 3,033 s on 32 vCPUs (AMD EPYC).", "HSE06 single point with a search for lower states in our DFT code, 3 runs (214 atoms): 793 to 1,483 s each on 32 vCPUs (AMD EPYC, Intel Xeon).", "HISS single point with a search for lower states in our DFT code, 3 runs (214 atoms): 850 to 1,312 s each on 32 vCPUs (AMD EPYC, Intel Xeon).", "HISS single point with a search for lower states in our DFT code (212 atoms): 64 s on one H100.", "RPBE single point with a search for lower states in our DFT code, 4 runs (212 to 214 atoms): 89 to 326 s each on 16 vCPUs (AMD EPYC, Intel Xeon).", "r²SCAN+rVV10 single point with a search for lower states in our DFT code, 4 runs (212 to 214 atoms): 110 to 213 s each on 16 vCPUs (AMD EPYC, AMD EPYC 9755).", "r²SCAN displacements of hydrogen in our DFT code, 3 runs (214 atoms): 528 to 866 s each on 16 vCPUs (AMD EPYC, Intel Xeon)."]}